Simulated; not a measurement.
{"what": "Decomposition of NiCp2 in the gas", "formula": "NiC10H10", "abbreviations": {"Cp": "cyclopentadienyl, C5H5"}, "about": "The first step by which one uncharged molecule falls into two, in the gas, which competes with atomic layer deposition. Routes of several steps, chains of radicals, reactions between molecules and those on surfaces weren't searched, and any of them can be far faster. The molecule is a precursor, a co-reactant or a possible by-product of a cycle that deposits a conductor, and may never have been made. Formulas show which atoms are joined, and no multiple bonds.", "method": {"program": "The DFT code, in Gaussian basis sets, with all electrons and scalar relativity (X2C), but for the values that are marked as in plane waves.", "search": "The learned potential OrbMol-v2 searched each species' shapes, conformers and spins. It also ranked the breaking of every bond outside a ring, and the usual eliminations, in which an atom or group moves through a ring of up to six to another that then leaves. It sought the saddles of up to six with low products. DFT followed the loss of each ligand from a metal, and what the potential found likeliest of the rest. Retro-ene steps, those that break two bonds of a ring, and most within one alkyl group weren't searched.", "structures": "The lowest few forms of each low spin, and the saddles, were relaxed in PBE0-D3(BJ), which also gave the harmonic vibrations. That used x2c-TZVPPall on C and H, and the energies' basis on other atoms.", "energies": "Single points on those structures, each with a search for lower electronic states, in x2c-TZVPPall (quadruple zeta from K on) with added diffuse functions, and with no counterpoise correction. Open shells are unrestricted, and so is a singlet where that lowers it. Each species has the spin that is lowest in ωB97M-V, which is the main method, and a saddle has the molecule's. ωB97M(2) is a double hybrid, which can fail badly for a partly filled d shell.", "CCSD(T)": "On restricted Hartree–Fock orbitals, in x2c-TZVPPall, plus MP2's change on going to x2c-QZVPPall with added diffuse functions. Hf to Hg instead have cc-pwCVTZ-PP and cc-pwCVQZ-PP, with core potentials. The valence is correlated, with any shells just under it. It isn't extrapolated to a complete basis.", "plane_waves": "Four functionals that are used on metals' surfaces are shown for comparison, and enter no rate. They are PAW single points on the same structures and spins, with 10 Å or more between periodic images, and cutoffs centred on 510 or 570 eV. RPBE has no dispersion, and optB88-vdW is close kin to rev-vdW-DF2, so their agreement shows little.", "thermal_terms": "An ideal gas of rigid rotors with unscaled harmonic vibrations, in one conformer. The entropy of modes under about 100 cm⁻¹ is damped by Grimme's formula. All the methods share these terms, and the spin–orbit shift.", "charges_and_bond_orders": "Intrinsic charges come from the DFT code's own form of intrinsic atomic orbitals, and bond orders are Wiberg–Mayer indices in similar orbitals.", "rates": "A channel with a saddle has transition-state theory's rate, with no tunnelling. One without is a rough ceiling, as no path was calculated: the equilibrium constant, times the rate at which its products would rejoin at every collision of hard spheres 5 Å across. That ceiling and kT/h cap every channel. A barrier to rejoining, a change of spin or the need to line up can make the real rate lower by powers of ten. Each is then slowed to 100 Pa of N2 by Lindemann and Hinshelwood's formula, with strong collisions and harmonic states. They're forward rates alone, and an error of 10 kJ/mol changes one 8-fold at 300 °C. The shared entropies' error can be tenfold too, and isn't in the spread."}, "check_against_measurements": "On 30 measured transition metals' bond enthalpies (nearly all to F, Cl or methyl, and none of them to Zr or Hf), ωB97M-V is off by a mean of 18 kJ/mol (4.8%), and passes the marks that were set beforehand. Those had too few cases like this molecule's fastest channel to check it. Against 5 measured rates of silanes' and aluminium alkyls' eliminations at high pressure, the rates were off by a mean factor of 18.1 in ωB97M-V, 19.8 in PBE0-D3(BJ) and 86.0 in r²SCAN-D4. As free-energy barriers, in ωB97M-V, 8 differences between them of over 0.2 eV (0.68 on average) were 29% off, and 100% had the right sign. So ωB97M-V missed our pass mark (tenfold, with differences under 50% off and 85% right in sign). No transition metal's rate was checked, nor the slowing at low pressure.", "searched": {"starts_of_the_molecule": 42, "channels_ranked_by_the_learned_potential": 5, "saddles_sought": 0, "saddles_that_it_found": 0}, "doubts": ["Some of these results are doubtful; see the notes after them."], "channels": [{"reaction": "NiCp2 → NiCp + Cp", "how": "a ligand leaves the metal", "products_less_the_molecule": {"enthalpy_at_298_K_kJ_per_mol": {"ωB97M-V": 333.9, "PBE0-D3(BJ)": 342.6, "r²SCAN-D4": 372.4, "ωB97M(2)": 365.4, "CCSD(T)": 372.3}, "agreement": "They agree on its sign, and span 38 kJ/mol, or 12% of ωB97M-V's.", "the_same_in_plane_waves": {"rev-vdW-DF2": 348.3, "r²SCAN+rVV10": 378.3, "optB88-vdW": 341.9, "RPBE": 297.9}, "spin–orbit_shift_within_those_kJ_per_mol (only degenerate radicals' and atoms' first-order lowering)": -3.5, "PBE0-D3(BJ)_entropy_at_298_K_and_1_bar_J_per_mol_K": 206}, "ceiling_on_the_forward_rate_at_300_°C": {"log10_per_s_in_100_Pa_of_N2": {"ωB97M-V": -10.0, "PBE0-D3(BJ)": -10.8, "r²SCAN-D4": -13.5, "ωB97M(2)": -12.8, "CCSD(T)": -13.5}, "in_ωB97M-V": {"at_high_pressure": {"log10_per_s": -10.0, "Arrhenius_energy_kJ_per_mol": 331, "log10_of_the_prefactor_per_s": 20.2}, "log10_of_the_share_of_10_Pa_of_this_reactant_that_this_step_alone_would_split_at_equilibrium": -7.8}}}], "these_channels_together": {"conditions": "10 Pa of the vapour in 100 Pa of N2. In ωB97M-V at 300 °C the fastest is NiCp2 → NiCp + Cp, which has only a ceiling. It's for single molecules, with no oligomer counted.", "fastest_of_them_at_300_°C": "the same in every method", "log10_of_the_ceiling_on_the_forward_rate_per_s": {"100 °C": {"ωB97M-V": -26.2, "PBE0-D3(BJ)": -27.4, "r²SCAN-D4": -31.5, "ωB97M(2)": -30.6, "CCSD(T)": -31.5}, "200 °C": {"ωB97M-V": -16.3, "PBE0-D3(BJ)": -17.3, "r²SCAN-D4": -20.6, "ωB97M(2)": -19.8, "CCSD(T)": -20.6}, "300 °C": {"ωB97M-V": -10.0, "PBE0-D3(BJ)": -10.8, "r²SCAN-D4": -13.5, "ωB97M(2)": -12.8, "CCSD(T)": -13.5}, "400 °C": {"ωB97M-V": -5.5, "PBE0-D3(BJ)": -6.2, "r²SCAN-D4": -8.5, "ωB97M(2)": -7.9, "CCSD(T)": -8.5}}, "spread_across_methods_in_powers_of_ten": {"100 °C": 5.4, "200 °C": 4.2, "300 °C": 3.5, "400 °C": 3.0}, "°C_at_which_the_ceiling_on_the_forward_rate_reaches_0.01_per_s": {"ωB97M-V": 505, "PBE0-D3(BJ)": 530, "r²SCAN-D4": 600, "ωB97M(2)": 580, "CCSD(T)": 600}, "°C_at_which_NiCp2 → NiCp + Cp_alone_would_split_1%_of_10_Pa_of_its_reactant_at_equilibrium": {"ωB97M-V": 665, "PBE0-D3(BJ)": 685, "r²SCAN-D4": 770, "ωB97M(2)": 750, "CCSD(T)": 770}}, "species": [{"species": "NiCp2", "spin_in_ωB97M-V": "triplet", "spins_relaxed_in_DFT": ["singlet", "triplet"], "other_low_spins'_electronic_energies_over_it_kJ_per_mol": {"broken-symmetry singlet": {"ωB97M-V": 43.5, "PBE0-D3(BJ)": 39.6, "r²SCAN-D4": 33.7, "ωB97M(2)": 24.6}}, "in_PBE0-D3(BJ)": {"ligands": [{"ligand": "Cp", "count": 2, "distances_Å": {"Ni–C": [2.182, 2.182, 2.182, 2.183, 2.183]}, "summed_bond_order": 0.9, "intrinsic_charge_e": -0.58}], "centre's_charge_e": {"intrinsic": 1.17, "Bader": 0.85}, "dipole_moment_D": 0.0, "highest_filled_level_eV": -5.26, "orbital_gap_eV": 4.28, "zero_point_energy_kJ_per_mol": 439.7, "entropy_at_298_K_J_per_mol_K": 398, "atoms_Å": "Ni 0.000 0.000 0.000; C 0.148 -2.173 0.121; H 1.036 -2.715 -0.164; C -0.136 -1.661 1.410; H 0.499 -1.741 2.279; C -1.389 -1.003 1.353; H -1.877 -0.497 2.171; C -1.879 -1.109 0.029; H -2.805 -0.696 -0.340; C -0.929 -1.833 -0.732; H -1.005 -2.068 -1.783; C 1.827 0.935 -0.741; H 2.708 0.370 -1.002; C 0.758 1.261 -1.611; H 0.681 0.986 -2.651; C -0.202 1.991 -0.869; H -1.140 2.370 -1.246; C 0.273 2.117 0.459; H -0.238 2.609 1.271; C 1.527 1.464 0.538; H 2.139 1.372 1.422"}}, {"species": "NiCp", "spin_in_ωB97M-V": "doublet", "spins_relaxed_in_DFT": ["doublet", "quartet"], "other_low_spins'_electronic_energies_over_it_kJ_per_mol": {"quartet": {"ωB97M-V": 62.7, "PBE0-D3(BJ)": 36.4, "r²SCAN-D4": 17.5, "ωB97M(2)": 68.2}}, "in_PBE0-D3(BJ)": {"ligands": [{"ligand": "Cp", "count": 1, "distances_Å": {"Ni–C": [2.119, 2.127, 2.135, 2.146, 2.148]}, "summed_bond_order": 0.93, "intrinsic_charge_e": -0.82}], "centre's_charge_e": {"intrinsic": 0.82, "Bader": 0.54}, "atoms_Å": "Ni 0.000 0.000 0.000; C -0.473 1.239 -1.664; H -1.413 1.742 -1.834; C 0.657 1.784 -1.000; H 0.736 2.773 -0.577; C 1.681 0.792 -1.018; H 2.673 0.904 -0.606; C 1.205 -0.340 -1.744; H 1.770 -1.229 -1.976; C -0.133 -0.070 -2.130; H -0.772 -0.718 -2.709"}}, {"species": "Cp", "spin_in_ωB97M-V": "doublet", "in_PBE0-D3(BJ)": {"bond_lengths_Å": {"C–H": [1.08], "C–C": [1.36, 1.37, 1.42, 1.44, 1.47]}, "atoms_Å": "C 0.000 0.000 0.000; H 0.212 0.166 -1.048; C 0.111 0.969 1.029; H 0.420 1.994 0.902; C -0.247 0.355 2.200; H -0.275 0.806 3.182; C -0.596 -1.044 1.906; H -0.916 -1.769 2.640; C -0.442 -1.245 0.572; H -0.614 -2.160 0.027"}}], "relaxed_again_in_plane_waves": {"method": "From the same search, relaxed in rev-vdW-DF2 with the spin held, and with vibrations by finite differences. Its entropy is harmonic, at 1 bar, with softer modes raised to 50 cm⁻¹.", "species": [{"species": "NiCp2", "in_rev-vdW-DF2": {"spin": "triplet", "entropy_at_298_K_J_per_mol_K": 407, "wavenumbers_cm⁻¹_(imaginary_as_negative)": "12 116 117 157 157 245 245 246 347 578 578 589 589 747 747 749 765 771 771 821 821 830 831 851 851 861 861 992 992 994 994 1036 1036 1045 1045 1111 1111 1244 1244 1325 1326 1339 1339 1412 1412 1413 1413 3131 3131 3131 3132 3145 3145 3145 3146 3157 3157"}, "other_low_spins'_electronic_energies_over_it_kJ_per_mol": {"singlet": {"rev-vdW-DF2": 36.7, "optB88-vdW": 38.4, "RPBE": 45.5}}, "the_singlet_was_relaxed_as_a_closed_shell_and_its_energy_has_opposed_spins_in": ["r²SCAN+rVV10"]}]}, "notes_on_the_results": {"doubts": ["ωB97M-V's energy of NiCp2 → NiCp + Cp is 38 kJ/mol below CCSD(T)'s 390 (both electronic), so the main value is unsure."]}, "run_times": ["search over shapes, conformers and spins, with the learned potential OrbMol-v2, 3 runs (10 to 21 atoms): 21 to 187 s each on 4 vCPUs (AMD EPYC, Intel Xeon).", "rev-vdW-DF2 relaxations and vibrations in plane waves, in the DFT code (21 atoms): 1,998 s on 8 vCPUs (AMD EPYC).", "single points in four functionals in plane waves, in the DFT code, 5 runs (10 to 21 atoms): 75 to 451 s each on 8 vCPUs (AMD EPYC).", "PBE0-D3(BJ) relaxations and vibrations, in the DFT code (21 atoms): 983 s on 8 vCPUs (AMD EPYC).", "single points in four functionals, with PBE0's charges and bond orders, in the DFT code, 2 runs (21 atoms): 318 to 565 s each on 8 vCPUs (AMD EPYC).", "survey of the ways to fall apart, with the learned potential OrbMol-v2 (21 atoms): 65 s on 4 vCPUs (AMD EPYC).", "CCSD(T) in a triple-zeta basis, and MP2 in a quadruple-zeta one, in the DFT code (21 atoms): 100 s on one H200.", "PBE0-D3(BJ) relaxations and vibrations, in the DFT code, 2 runs (10 to 11 atoms): 33 to 407 s each on 4 vCPUs (AMD EPYC).", "single points in four functionals, with PBE0's charges and bond orders, in the DFT code, 3 runs (10 to 11 atoms): 36 to 399 s each on 4 vCPUs (AMD EPYC).", "CCSD(T) in a triple-zeta basis, and MP2 in a quadruple-zeta one, in the DFT code (11 atoms): 592 s on 16 vCPUs (AMD EPYC).", "CCSD(T) in a triple-zeta basis, and MP2 in a quadruple-zeta one, in the DFT code (10 atoms): 84 s on 8 vCPUs (AMD EPYC)."]}